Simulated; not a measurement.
{"formula": "MgIn2S4", "space_group": "R-3m", "property": "refractive index and optical absorption", "method": {"name": "r²SCAN+rVV10 by independent particles, moved to HSE06's gap, without excitons, local fields, phonons or spin–orbit coupling", "program": "dft", "known_error": "In our tests on 54 crystals with direct gaps over 1.2 eV, it missed the refractive index measured below the gap by 3% on average, while Abbe numbers were about a quarter too high, and absorption near the edge was often only half the measured."}, "notes": ["Local fields would lower the index and the absorption most for light polarised perpendicular to its layers. In our tests on four layered semiconductors, that index less the one within the layers was 0.2 to 0.6 too high, so a large birefringence may be half the real one, and a small one many times too small or of the wrong sign.", "The onsets share the error of HSE06's gap. In our tests on 150 semiconductors to which it gave 1 to 4 eV, HSE06 missed the measured gap by 0.3 eV on average, and was up to about 1 eV too narrow in ionic ones.", "The remaining notes are on the crystal's structure and ground state.", "The gap in r²SCAN+rVV10 is typically 20 to 30% too narrow, by our tests."], "caution": "Some of these results are doubtful; see the notes after them.", "structure": {"cell": {"a": 3.895, "c": 37.838}, "sites": [["Mg", "3a", 0, 0, 0], ["In", "6c", 0, 0, 0.2363], ["S", "6c", 0, 0, 0.1266], ["S", "6c", 0, 0, 0.2992]], "relaxed_in": "r²SCAN+rVV10", "starting_structure": "a calculated one from the Alexandria database"}, "values": {"refractive_index_at_long_wavelengths": 2.33, "electronic_permittivity": 5.41, "refractive_index_at_589_nm": 2.49, "refractive_index_at_589_nm_by_polarisation": {"across c": 2.43, "along c": 2.61}, "birefringence_at_long_wavelengths": 0.166, "birefringence_at_589_nm": 0.182, "abbe_number": null, "onset_of_direct_absorption_at_1_per_μm_eV": 2.42, "onset_above_band_gap_eV": 0.39, "onset_of_direct_absorption_at_10_per_μm_eV": 3.58, "direct_absorption_at_589_nm_per_μm": 0.57, "efficiency_of_an_ideal_solar_cell_0.5_μm_thick_by_direct_absorption_percent": 14.9}, "ground_state": {"method": "r²SCAN+rVV10", "program": "dft", "energy_above_hull_meV_per_atom": 38, "magnetic_order": "none"}, "notes_on_the_results": {"notes": ["Every transition is moved up by 0.57 eV, which makes the least direct gap 2.03 eV, as in HSE06. That is also its band gap.", "The transition across r²SCAN+rVV10's least direct gap, at Γ, is allowed: its Kane energy 2|p|²/m is 1.11 eV, as a mean over polarisations (1.7 across c and 0.00 along c). That is summed over the 2 transitions within about 0.03 eV of the lowest.", "Direct absorption that is under 1 per μm, but can still matter in a thick piece, begins at the least direct gap of 2.03 eV.", "Some polarisation reaches 1 per μm at 2.13 eV, and at 2.62 eV all of them do, a spread of 0.48 eV. By axis, it is first reached at 2.13 eV across c and 2.62 eV along c.", "Up to 9 eV, the mean ε₂, smoothed by 0.1 eV, has peaks of 11 at 5.9 eV and 10 at 7.5 eV.", "Light of 589 nm lies above the direct gap, so the index there is the real part of a complex one, which we haven't tested and which can change fast with the wavelength. The mean index rises by 0.1043 from 656 to 486 nm, for an Abbe number of 14.3, which doesn't count, since the crystal absorbs at or near those wavelengths.", "Sunlight (AM1.5G) offers 14.0 mA/cm² above the band gap of 2.03 eV, of which a film 500 nm thick on a mirror, with no reflection at its front, absorbs 9.4. With only the radiative loss of a perfect absorber with that gap, a film's efficiency would be 14.9%.", "The remaining notes are on the crystal's structure and ground state.", "The crystal lies 38 meV per atom above another structure of this formula, one from the Materials Project in space group Fd-3m."]}, "run_times": {"this_property": ["HSE06 single point with band energies (7 atoms, 98 k-points, bands at 2 k-points): 15 s on 16 vCPUs (AMD EPYC).", "r²SCAN+rVV10 single point with independent-particle optics (7 atoms, 98 k-points, 62 bands, k·p interpolation between the k-points): 28 s on 4 vCPUs (Intel Xeon).", "r²SCAN+rVV10 single point with independent-particle optics (7 atoms, 98 k-points, 1 k-point for the optics, 11 empty bands): 15 s on 4 vCPUs (Intel Xeon).", "Together these used 6.9 vCPU-minutes."]}}